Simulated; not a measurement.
{"formula": "NaReO4", "space_group": "I4_1/a", "property": "elastic stiffness", "method": {"name": "r²SCAN, from the stresses under strains of about 1% with the atoms relaxed, at 0 K", "program": "dft", "known_error": "In our tests of r²SCAN on semiconductors and insulators without moments, the bulk modulus was typically 6% from the measured one (167 crystals), and the shear modulus 4%, mostly too high (57)."}, "notes": ["The constants are the independent ones, in Voigt's notation, with x along a and y in the plane of a and b.", "The first three moduli are a polycrystal's, as Hill's means of Reuss's and Voigt's bounds, and they give the sound speeds and the Debye temperature. The hydrostatic bulk modulus is a single crystal's, in the limit of zero pressure. The minimum conductivity is Cahill's estimate of what vibrations alone would carry in the same solid fully disordered, at high temperature, and isn't the crystal's.", "An elastically stable crystal can still have unstable vibrations.", "The values leave out spin–orbit coupling.", "The remaining notes are on the crystal's structure and ground state.", "The gap in r²SCAN is typically 20 to 30% too narrow, by our tests."], "values": {"bulk_modulus_GPa": 32.4, "shear_modulus_GPa": 16.1, "young_modulus_GPa": 41.4, "poisson_ratio": 0.29, "elastically_stable": true, "elastic_constants_GPa": {"C11": 56.7, "C12": 13.5, "C13": 24.0, "C33": 56.6, "C44": 15.7, "C66": 13.9, "C16": 0.0}, "density_g_per_cm3": 5.49, "hydrostatic_bulk_modulus_GPa": 32.3, "bulk_modulus_bounds_GPa": [32.3, 32.6], "shear_modulus_bounds_GPa": [15.9, 16.3], "universal_anisotropy_index": 0.13, "bulk_over_shear_modulus": 2.02, "young_moduli_along_x_y_z_GPa": [46.3, 46.3, 40.2], "linear_compressibilities_along_x_y_z_per_TPa": [11.6, 11.6, 7.87], "longitudinal_sound_speed_km_per_s": 3.13, "transverse_sound_speed_km_per_s": 1.71, "mean_sound_speed_km_per_s": 1.91, "debye_temperature_K": 237, "minimum_lattice_thermal_conductivity_W_per_m_K": 0.64}, "measured": ["Measured: density 5.24 g/cm³.", "Measured: density 5.39 g/cm³ (298 K)."], "structure": {"origin_choice": 2, "cell": {"a": 5.345, "c": 11.575}, "sites": [["Na", "4a", 0, 0.25, 0.125], ["Re", "4b", 0, 0.25, 0.625], ["O", "16f", 0.1351, 0.0188, 0.7094]], "relaxed_in": "r²SCAN", "starting_structure": "a calculated one from the Materials Project"}, "ground_state": {"method": "r²SCAN", "program": "dft", "energy_above_hull_meV_per_atom": 0, "magnetic_order": "none"}, "run_times": {"this_property": ["r²SCAN relaxation in a fixed cell for the elastic constants, 5 runs (12 atoms, 128 k-points): from 5 s (1 step) to 2.1 min (5 steps) on 4 vCPUs, summing to 3.5 min."]}}